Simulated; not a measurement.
{"formula": "YbP", "space_group": "Fm-3m", "property": "the elastic constants, and the bulk, shear and Young's moduli", "method": {"name": "small strains, starting from the crystal as relaxed in PBE+D3", "program": "our DFT code", "run_in": "PBE+D3", "as_run": ["Our DFT code strained the relaxed crystal, in PBE+D3."], "in_general": "The cell is strained slightly along each independent direction, its atoms are relaxed, and the elastic constants are read from the stresses, in the ground state's own method and magnetic order. The moduli are Hill's means for a dense polycrystal at 0 K. They say how a perfect crystal gives at first, and nothing of when it yields or breaks. Our DFT code, VASP or ABINIT gives the forces and stresses, and our own scripts fit the constants to them. Outside our DFT code they also relax the atoms, and they correct VASP's stress for its cutoff."}, "notes": ["Our DFT code strained the relaxed crystal, in PBE+D3."], "caution": "Some of these results are doubtful; see the notes after them.", "structure": {"cell": {"a": 5.527}, "sites": [["Yb", "4a", 0, 0, 0], ["P", "4b", 0.5, 0.5, 0.5]], "relaxed_in": "PBE+D3", "starting_structure": "a calculated one from the Materials Project"}, "values": {"bulk_modulus_in_GPa": 72, "shear_modulus_in_GPa": 44, "Young's_modulus_in_GPa": 109}, "notes_on_the_results": {"notes": ["Elastic constants in GPa (atoms relaxed under strains of about 2%): C₁₁ = 193, C₁₂ = 11.9, C₄₄ = 25.6.", "A polycrystal, by Hill's mean: bulk modulus 72.4 GPa, shear modulus 43.8 GPa, Young's modulus 109 GPa, Poisson's ratio 0.25. The crystal is so anisotropic that the mean is only a rough guide, since Reuss's and Voigt's bounds put the shear modulus between 35.9 and 51.7 GPa."]}, "run_times": {"this_calculation": ["Our DFT code, PBE+D3 relaxation in a fixed cell for the elastic constants, 2 runs (2 atoms, 21×21×21 k-mesh, 1 step): 5 s each on 16 vCPUs (AMD EPYC)."]}}